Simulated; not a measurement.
{"material": "amorphous P₀.₈Be₀.₂O₂.₂ on InAlAs₂", "family": "amorphous insulators on silicon, germanium and other cubic channels", "design": {"channel": "InAlAs2", "host": "P", "guest": "Be", "share": 0.2, "nitrogen": 0}, "what": "one cell of amorphous P₀.₈Be₀.₂O₂.₂", "formula": "Be7O77P28", "method": "Quenched from the melt with the learned potential PET-MAD, which also gave the vibrations, and relaxed with its cell in r²SCAN (our DFT code). The gap with vibrations is from one snapshot, so its difference from the gap at rest is noisy. A gap is at Γ. It passes over one filled level for every 20 anions, and up to as many empty ones that are spread over fewer than ten atoms. The optical permittivity is from r²SCAN in VASP.", "check_against_measurements": {"summary": "This method failed its check, against internal photoemission from one group on 12 channels and photoemission from seven groups on silicon. Between channels, a change in the insulator's conduction edge over the channel's valence edge was 0.68 eV off (root mean square), where 0.5 was allowed and predicting no change gives 0.70. A change of insulator was 0.69 eV off for electrons, against 0.64, and 0.87 for holes, against 0.92. Without silica, both were about twice as far off as predicting no change. Against internal photoemission, the conduction edges of insulators other than silica lay 0.5 eV too low on silicon, on average, and 0.5 eV too high on germanium. Barriers for holes were 0.7 eV too high on average, and Al₂O₃'s and HfO₂'s on silicon 0.9 to 2.3 eV too high. Nine of the alloy channels weren't compared, SiGe among them. The channel's gap, which the barrier for electrons subtracts, is unchecked, as are the density, the permittivity and the bonds.", "properties": {}}, "caveats": ["By our own rule, a cell is partly crystallised if its cations' strongest Bragg peak is over half a perfect crystal's. Glassy ones have 0.15 to 0.4 of it, and some lie between.", "The hybrid's gaps of these glasses can miss those of real films by about 2 eV either way. Silica's is 9.9 eV against a measured 8.9 (Afanas'ev and Stesmans, 2000)."], "quench_ps": 14.4, "partly_crystallised": false, "density_g_cm3": 2.077, "optical_permittivity_zz": 2.064, "gap_ev": {"r2scan": 4.662, "hse06": 5.835, "dielectric_dependent_pbe0": 9.18, "dielectric_dependent_pbe0_with_vibrations": 8.573}, "cations": {"Be": {"anions_around": 4.0, "median_bond_angstrom": 1.629}, "P": {"anions_around": 4.0, "median_bond_angstrom": 1.545}}, "largest_force_left_ev_angstrom": 0.068, "structure_from_learned_potential": {"lattice_angstrom": [[12.255, 0.0, 0.0], [0.0, 12.255, 0.0], [0.0, 0.0, 12.255]], "sites_fractional": [["O", 0.508, 0.9846, 0.4723], ["O", 0.2508, 0.2815, 0.6555], ["O", 0.8324, 0.89, 0.4507], ["O", 0.3027, 0.5066, 0.3384], ["P", 0.1123, 0.8559, 0.4636], ["P", 0.0919, 0.2359, 0.1183], ["Be", 0.2337, 0.2556, 0.931], ["P", 0.2682, 0.8833, 0.2962], ["O", 0.7085, 0.5765, 0.0902], ["O", 0.6341, 0.9577, 0.133], ["O", 0.7714, 0.5569, 0.874], ["P", 0.4897, 0.2128, 0.6432], ["O", 0.7907, 0.0652, 0.3632], ["O", 0.5238, 0.7736, 0.4794], ["O", 0.9754, 0.9695, 0.3183], ["P", 0.9634, 0.4418, 0.1035], ["Be", 0.8857, 0.8887, 0.571], ["O", 0.8677, 0.7716, 0.626], ["O", 0.1288, 0.5989, 0.2761], ["P", 0.1007, 0.7131, 0.2724], ["O", 0.4591, 0.0379, 0.204], ["P", 0.8364, 0.3169, 0.4327], ["O", 0.4764, 0.5649, 0.4159], ["P", 0.278, 0.7172, 0.5959], ["O", 0.344, 0.324, 0.2579], ["O", 0.7752, 0.3379, 0.5372], ["P", 0.2488, 0.2496, 0.3112], ["O", 0.4402, 0.5203, 0.9813], ["O", 0.9955, 0.625, 0.6778], ["O", 0.93, 0.2418, 0.4294], ["O", 0.4217, 0.2376, 0.5432], ["O", 0.2868, 0.3499, 0.8569], ["O", 0.992, 0.3194, 0.1261], ["P", 0.5573, 0.5208, 0.3235], ["O", 0.2094, 0.8047, 0.5306], ["O", 0.3812, 0.7831, 0.6228], ["O", 0.0587, 0.5843, 0.8619], ["O", 0.2393, 0.5615, 0.954], ["O", 0.1488, 0.2718, 0.2415], ["P", 0.3395, 0.0739, 0.1791], ["P", 0.5608, 0.9987, 0.5824], ["P", 0.3586, 0.5311, 0.4538], ["O", 0.493, 0.0808, 0.6528], ["O", 0.224, 0.6601, 0.6831], ["O", 0.7357, 0.3975, 0.7405], ["O", 0.7387, 0.2575, 0.352], ["O", 0.7957, 0.5849, 0.6738], ["O", 0.7086, 0.02, 0.781], ["P", 0.6764, 0.8747, 0.2218], ["O", 0.0644, 0.1216, 0.1239], ["P", 0.0312, 0.5229, 0.7445], ["P", 0.7699, 0.0588, 0.6853], ["O", 0.9811, 0.8608, 0.0221], ["O", 0.8636, 0.9902, 0.6433], ["O", 0.7934, 0.1795, 0.6778], ["O", 0.3079, 0.6405, 0.4893], ["O", 0.5506, 0.8878, 0.6483], ["P", 0.3498, 0.5779, 0.0306], ["Be", 0.87, 0.5225, 0.3067], ["O", 0.8743, 0.4506, 0.0218], ["O", 0.3758, 0.8605, 0.3437], ["P", 0.7962, 0.4975, 0.7696], ["O", 0.4742, 0.4697, 0.2344], ["P", 0.5775, 0.0754, 0.1511], ["O", 0.1186, 0.4543, 0.7064], ["O", 0.1007, 0.69, 0.0277], ["O", 0.8528, 0.4242, 0.3724], ["P", 0.7579, 0.1581, 0.2789], ["O", 0.6379, 0.4457, 0.3623], ["O", 0.9238, 0.4613, 0.7752], ["O", 0.075, 0.486, 0.0446], ["P", 0.9827, 0.7501, 0.0618], ["P", 0.3506, 0.448, 0.2354], ["O", 0.5995, 0.2601, 0.6448], ["O", 0.899, 0.6108, 0.4941], ["Be", 0.8076, 0.563, 0.9982], ["O", 0.5914, 0.625, 0.2587], ["O", 0.5665, 0.1397, 0.0538], ["O", 0.2389, 0.2729, 0.4282], ["P", 0.2953, 0.2616, 0.7686], ["Be", 0.7316, 0.2913, 0.6496], ["O", 0.6855, 0.7648, 0.1566], ["Be", 0.5038, 0.8747, 0.4026], ["P", 0.1175, 0.5791, 0.9712], ["P", 0.8624, 0.9576, 0.3534], ["O", 0.0672, 0.762, 0.3889], ["O", 0.2959, 0.4799, 0.1325], ["O", 0.2081, 0.7848, 0.2443], ["O", 0.3472, 0.4386, 0.5277], ["P", 0.885, 0.6522, 0.6051], ["O", 0.2442, 0.1675, 0.8343], ["O", 0.3439, 0.6811, 0.0898], ["P", 0.7062, 0.6413, 0.1922], ["O", 0.4251, 0.2403, 0.7505], ["O", 0.8967, 0.666, 0.0398], ["O", 0.7937, 0.627, 0.2758], ["O", 0.0082, 0.7514, 0.1959], ["Be", 0.3091, 0.3001, 0.5443], ["O", 0.3177, 0.1313, 0.0789], ["O", 0.033, 0.9055, 0.536], ["O", 0.3012, 0.1345, 0.2902], ["O", 0.1663, 0.2842, 0.033], ["O", 0.6778, 0.0369, 0.5749], ["O", 0.9502, 0.503, 0.2068], ["O", 0.815, 0.1606, 0.1755], ["P", 0.5155, 0.7699, 0.6024], ["O", 0.6285, 0.121, 0.2585], ["O", 0.5978, 0.8694, 0.3122], ["O", 0.1841, 0.9309, 0.383], ["O", 0.2719, 0.9642, 0.1977], ["O", 0.7956, 0.8992, 0.2491], ["O", 0.5574, 0.6779, 0.6633]]}, "structure_after_r2scan": {"lattice_angstrom": [[12.672, 0.053, 0.397], [0.053, 12.415, 0.01], [0.397, 0.01, 10.999]], "sites_fractional": [["O", 0.4842, 0.9912, 0.48], ["O", 0.2516, 0.306, 0.7046], ["O", 0.8184, 0.8944, 0.4374], ["O", 0.3086, 0.5229, 0.3455], ["P", 0.0973, 0.8499, 0.4668], ["P", 0.0881, 0.2229, 0.1917], ["Be", 0.2363, 0.1915, 0.9901], ["P", 0.2713, 0.8954, 0.2944], ["O", 0.7283, 0.5694, 0.0931], ["O", 0.624, 0.9484, 0.1056], ["O", 0.8168, 0.5307, 0.866], ["P", 0.4844, 0.2289, 0.6731], ["O", 0.814, 0.0757, 0.3414], ["O", 0.5015, 0.7849, 0.5044], ["O", 0.9673, 0.9442, 0.2767], ["P", 0.9848, 0.4395, 0.1342], ["Be", 0.8661, 0.8801, 0.5669], ["O", 0.8568, 0.7518, 0.6065], ["O", 0.1664, 0.6221, 0.2303], ["P", 0.1212, 0.7288, 0.2351], ["O", 0.4732, 0.0539, 0.2037], ["P", 0.8166, 0.3435, 0.4097], ["O", 0.4736, 0.5795, 0.4319], ["P", 0.2534, 0.7272, 0.6223], ["O", 0.3729, 0.3481, 0.2673], ["O", 0.7415, 0.3216, 0.5177], ["P", 0.2766, 0.2771, 0.3273], ["O", 0.4442, 0.5087, 0.9256], ["O", 0.9871, 0.6179, 0.6724], ["O", 0.9287, 0.3146, 0.4132], ["O", 0.4243, 0.2682, 0.5679], ["O", 0.2661, 0.3137, 0.9384], ["O", 0.0114, 0.3209, 0.167], ["P", 0.553, 0.5181, 0.3336], ["O", 0.1593, 0.7854, 0.5615], ["O", 0.3349, 0.8182, 0.6324], ["O", 0.0692, 0.5085, 0.8331], ["O", 0.2471, 0.53, 0.9143], ["O", 0.1916, 0.2981, 0.2389], ["P", 0.3602, 0.0957, 0.1886], ["P", 0.5328, 0.0068, 0.6003], ["P", 0.3568, 0.549, 0.4731], ["O", 0.4742, 0.0989, 0.673], ["O", 0.2184, 0.6632, 0.7262], ["O", 0.7508, 0.3737, 0.7437], ["O", 0.7618, 0.2657, 0.3004], ["O", 0.802, 0.5567, 0.6459], ["O", 0.6783, 0.0212, 0.8139], ["P", 0.6681, 0.8728, 0.2074], ["O", 0.057, 0.1508, 0.2907], ["P", 0.0382, 0.5025, 0.6931], ["P", 0.7429, 0.0452, 0.7021], ["O", 0.9914, 0.8316, 0.9445], ["O", 0.8282, 0.9646, 0.6607], ["O", 0.7766, 0.159, 0.6715], ["O", 0.302, 0.6579, 0.5049], ["O", 0.5023, 0.9058, 0.6855], ["P", 0.3545, 0.5674, 0.9811], ["Be", 0.8789, 0.5485, 0.339], ["O", 0.8965, 0.4393, 0.0518], ["O", 0.3723, 0.8589, 0.3387], ["P", 0.8185, 0.468, 0.7509], ["O", 0.4786, 0.5138, 0.2175], ["P", 0.5906, 0.0736, 0.1252], ["O", 0.1223, 0.4705, 0.6058], ["O", 0.1072, 0.665, 0.9671], ["O", 0.7961, 0.4568, 0.3575], ["P", 0.7798, 0.157, 0.2391], ["O", 0.5838, 0.4119, 0.3698], ["O", 0.9391, 0.4279, 0.7116], ["O", 0.0927, 0.4733, 0.0507], ["P", 0.9986, 0.7328, 0.0126], ["P", 0.3652, 0.4692, 0.2287], ["O", 0.5946, 0.2604, 0.6781], ["O", 0.9219, 0.6, 0.462], ["Be", 0.8362, 0.5453, 0.0047], ["O", 0.6245, 0.6134, 0.2932], ["O", 0.5773, 0.1371, 0.0182], ["O", 0.2519, 0.3004, 0.456], ["P", 0.292, 0.2563, 0.818], ["Be", 0.7218, 0.2723, 0.649], ["O", 0.6811, 0.7577, 0.1492], ["Be", 0.4915, 0.8788, 0.4098], ["P", 0.1294, 0.5452, 0.9418], ["P", 0.8585, 0.9545, 0.3262], ["O", 0.0745, 0.764, 0.3682], ["O", 0.3117, 0.4841, 0.1153], ["O", 0.2131, 0.819, 0.2114], ["O", 0.3443, 0.4626, 0.5619], ["P", 0.8882, 0.6378, 0.5871], ["O", 0.2563, 0.1426, 0.8525], ["O", 0.3412, 0.6764, 0.0289], ["P", 0.7243, 0.6433, 0.1988], ["O", 0.4201, 0.256, 0.796], ["O", 0.9145, 0.6495, 0.0255], ["O", 0.8158, 0.6572, 0.2737], ["O", 0.0334, 0.7593, 0.1519], ["Be", 0.3136, 0.3305, 0.5804], ["O", 0.3379, 0.1519, 0.0771], ["O", 0.0066, 0.9026, 0.5289], ["O", 0.3291, 0.1615, 0.3098], ["O", 0.1307, 0.1822, 0.0702], ["O", 0.6506, 0.023, 0.5848], ["O", 0.9774, 0.5121, 0.2414], ["O", 0.8361, 0.1469, 0.1206], ["P", 0.4658, 0.7916, 0.6378], ["O", 0.654, 0.1134, 0.2322], ["O", 0.5926, 0.8716, 0.315], ["O", 0.1854, 0.9263, 0.4009], ["O", 0.2838, 0.9963, 0.21], ["O", 0.7807, 0.9113, 0.2206], ["O", 0.4797, 0.7012, 0.7186]]}, "run_times": ["r²SCAN and HSE06 on the channel's crystal in our DFT code (8 atoms): 322 s on 16 vCPUs (Intel Xeon).", "melt, quench and vibrations of the glass with PET-MAD, 6 runs (112 atoms): 1,100 to 1,653 s each on 4 vCPUs (Intel Xeon).", "r²SCAN relaxation of the glass in our DFT code, 6 runs (112 atoms): 494 to 1,144 s each on 16 vCPUs (AMD EPYC, Intel Xeon).", "levels of the glass in our DFT code, once with HSE06 and twice with dielectric-dependent PBE0, 6 runs (112 atoms): 180 to 362 s each on 16 vCPUs (AMD EPYC, Intel Xeon).", "melt and quench of the insulator on the channel with PET-MAD, 10 runs (260 atoms): 673 to 1,582 s each on 16 vCPUs (AMD EPYC, Intel Xeon).", "r²SCAN relaxation of the stack in our DFT code, 10 runs (260 atoms): 353 to 627 s each on 16 vCPUs (AMD EPYC, Intel Xeon)."]}